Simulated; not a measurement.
{"formula": "Pd2GaAl", "space_group": "P2_1", "property": "plasma frequency and Fermi velocity", "method": {"name": "r²SCAN", "program": "The DFT code and BoltzTraP2 26.3.1", "known_error": "In our tests on 28 metals, its plasma frequencies missed the measured ones by 13% in the median and were mostly too high, most of all in the magnets Fe and FeSn, at 1.7 and 2.6 times the measured."}, "notes": ["BoltzTraP2 interpolated the bands from 500 irreducible k-points. The sums over the Fermi surface are at 300 K, without spin–orbit coupling. The plasma frequency is Drude's, unscreened. All electrons are taken to have one mean free path λ, which isn't calculated. Correlations that make electrons heavier are left out."], "values": {"plasma_frequency_eV": 4.3, "rms_fermi_velocity_1e5_m_per_s": 6.48, "resistivity_times_mean_free_path_1e-16_ohm_m2": 18.0, "lowest_plasma_frequency_eV": 4.21, "highest_plasma_frequency_eV": 4.38, "resistivity_times_mean_free_path_along_best_axis_1e-16_ohm_m2": 17.4, "resistivity_times_mean_free_path_along_worst_axis_1e-16_ohm_m2": 18.7}, "structure": {"cell": {"a": 4.878, "b": 4.888, "c": 4.878, "beta": 89.94}, "sites": [["Pd", "2a", 0.1047, 0, 0.1468], ["Pd", "2a", 0.3939, 0.2097, 0.6448], ["Ga", "2a", 0.4029, 0.698, 0.8409], ["Al", "2a", 0.0925, 0.5096, 0.3446]], "relaxed_in": "r²SCAN", "starting_structure": "a calculated one from the Open Quantum Materials Database"}, "ground_state": {"method": "r²SCAN", "program": "dft", "energy_above_hull_meV_per_atom": 2, "magnetic_order": "none"}, "notes_on_the_results": {"notes": ["The plasma frequency is 4.38 eV along [10−1], 4.31 along b and 4.21 along [101], with a root mean square of 4.30. On their own k-mesh, these sums have 0.25 states per eV and atom at the Fermi level.", "The resistivity times λ is 17.4 × 10⁻¹⁶ Ω m² at 4° from [10−1], 18.0 along b and 18.7 at 4° from [101], with a harmonic mean of 18.0."]}, "run_times": {"this_property": ["r²SCAN single point with band energies, 3 runs (8 atoms, 360 k-points): from 12 s (bands at 175 k-points) to 21 s (bands at 320 k-points) on 16 vCPUs (AMD EPYC), summing to 49 s.", "BoltzTraP2, band interpolation and Boltzmann transport, 2 runs (8 atoms, 4 bands): 6 s (175 irreducible k-points) and 7 s (500 irreducible k-points) on 4 vCPUs (AMD EPYC).", "Together these used 14 vCPU-minutes."]}}